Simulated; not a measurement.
{"formula": "La2OSeF2", "space_group": "R-3m", "property": "lattice thermal conductivity", "of": {"temperature_K": 600}, "method": {"name": "the phonons' Boltzmann equation with three-phonon, four-phonon and isotope scattering, and wave-like tunnelling between branches, on forces from r²SCAN", "program": "The DFT code, phono3py 4.13 and FourPhonon 1.3, with our own scripts for the force constants", "known_error": "In our test of r²SCAN near 300 K on 7 crystals with such strongly damped phonons, it was typically a factor of 1.4 from the measured value, and mostly too low."}, "notes": ["The crystal is taken as perfectly ordered, and any mixing of its elements on one kind of site, as in a solid solution, would usually lower the conductivity, and greatly if their masses differ widely.", "The conductivity is a mean over directions, for the perfect lattice as it is at 0 K, whether or not that survives to this temperature.", "The force constants were fitted to the forces in 90 randomly displaced supercells, with Born charges found by perturbation theory with r²SCAN.", "The strongest bonds set the cubic forces' share, which says little of a loosely held atom.", "The carriers' medians are weighted by the heat that each mode carries, and that of the free path needn't be the product of the other two. These medians follow whichever modes still carry the heat, so more scattering can raise them.", "Branches are counted from the lowest at each wavevector.", "The phonons' mesh has 675 wavevectors, and a listed mode's share of the heat is that of all its equivalent wavevectors together. The modes nearest Γ also stand for the longer waves that the mesh misses, so their shares, and those of the lowest frequencies, depend on the mesh.", "Tunnelling between branches is in the conductivity, and is left out of the shares of the heat and of the medians.", "The grains' walls are taken to scatter every phonon. The values by axis within one grain have the bulk crystal's tunnelling.", "An element's sites are numbered in the order in which the structure lists them.", "Wavevectors q are in the reciprocal axes of the conventional cell.", "The remaining notes are on the crystal's structure and ground state.", "The gap in r²SCAN is typically 20 to 30% too narrow, by our tests."], "caution": "Some of these results are doubtful; see the notes after them.", "structure": {"cell": {"a": 4.154, "c": 44.643}, "sites": [["La", "6c", 0, 0, 0.1332], ["La", "6c", 0, 0, 0.2934], ["O", "6c", 0, 0, 0.1862], ["Se", "6c", 0, 0, 0.4207], ["F", "6c", 0, 0, 0.0358], ["F", "6c", 0, 0, 0.348]], "relaxed_in": "r²SCAN", "starting_structure": "a calculated one from the Open Quantum Materials Database"}, "values": {"conductivity_W_per_m_K": 1.8, "conductivity_by_axis_W_per_m_K": {"a": 2.1, "b": 2.1, "c": 1.3}, "isotopically_pure_conductivity_W_per_m_K": 1.8, "conductivity_in_100_nm_grains_W_per_m_K": 1.6, "conductivity_by_axis_within_one_100_nm_grain_W_per_m_K": {"a": 1.9, "b": 1.9, "c": 1.1}, "frequency_below_which_heat_is_carried_in_100_nm_grains_cm-1": {"50%": 70, "90%": 153}, "percent_of_heat_by_the_lowest_three_branches_in_100_nm_grains": 49, "lattice_thermal_diffusivity_mm2_per_s": 0.83, "isochoric_heat_capacity_MJ_per_m3_K": 2.18, "heat_carriers": {"median_free_path_nm": 7.8, "median_speed_km_per_s": 2.4, "median_lifetime_ps": 3.3, "percent_of_heat_capacity_that_carries_half_the_heat": 1.7}, "frequency_below_which_heat_is_carried_cm-1": {"50%": 63, "90%": 138}, "percent_of_heat_by_frequency_cm-1": {"0 to 25": 8, "25 to 50": 32, "50 to 75": 21, "75 to 100": 17, "100 to 125": 9, "125 to 150": 3, "150 to 175": 2, "175 to 200": 2, "200 to 225": 1, "over 225": 5}, "percent_of_heat_by_branch": {"1": 17, "2": 20, "3": 17, "4": 8, "5": 7, "6": 5, "7 to 36": 26}, "modes_that_carry_the_most_heat": [{"branch": 3, "at": "q = (1/15, 0, 0)", "equivalent_wavevectors": 6, "frequency_cm-1": 32, "speed_km_per_s": 5.0, "lifetime_ps": 12, "percent_of_heat": 5.2}, {"branch": 3, "at": "q = (0, 0, 1)", "equivalent_wavevectors": 2, "frequency_cm-1": 38, "speed_km_per_s": 5.0, "lifetime_ps": 16, "percent_of_heat": 3.6}, {"branch": 1, "at": "q = (1/15, 0, 0)", "equivalent_wavevectors": 6, "frequency_cm-1": 17, "speed_km_per_s": 2.7, "lifetime_ps": 19, "percent_of_heat": 2.5}, {"branch": 2, "at": "q = (0, 1/15, 1)", "equivalent_wavevectors": 6, "frequency_cm-1": 28, "speed_km_per_s": 2.8, "lifetime_ps": 16, "percent_of_heat": 2.4}, {"branch": 2, "at": "q = (1/15, 0, 1)", "equivalent_wavevectors": 6, "frequency_cm-1": 28, "speed_km_per_s": 2.7, "lifetime_ps": 15, "percent_of_heat": 2.2}, {"branch": 2, "at": "q = (1/15, 0, 0)", "equivalent_wavevectors": 6, "frequency_cm-1": 17, "speed_km_per_s": 2.7, "lifetime_ps": 15, "percent_of_heat": 2.0}, {"branch": 2, "at": "q = (1/15, 1/15, 1)", "equivalent_wavevectors": 12, "frequency_cm-1": 37, "speed_km_per_s": 2.5, "lifetime_ps": 9.5, "percent_of_heat": 1.7}, {"branch": 1, "at": "q = (1/15, 0, 1)", "equivalent_wavevectors": 6, "frequency_cm-1": 24, "speed_km_per_s": 2.4, "lifetime_ps": 15, "percent_of_heat": 1.7}], "heat_capacity_weighted_anharmonic_linewidth_percent_of_frequency": 6.1, "cubic_forces_at_classical_thermal_displacements_percent_of_harmonic": 21, "four_phonon_percent_of_heat_carrying_phonons_scattering": 14, "tunnelling_percent_of_conductivity": 21}, "ground_state": {"method": "r²SCAN", "program": "dft", "energy_above_hull_meV_per_atom": 16, "magnetic_order": "none"}, "notes_on_the_results": {"notes": ["The conductivity would be 14% higher without four-phonon scattering, and unchanged in the relaxation-time approximation.", "Our own correction for the longest sound waves, which phono3py's mesh samples poorly, gives 9% of the conductivity.", "Tunnelling isn't calculated again for the mean values without four-phonon scattering, with one isotope of each element and in grains, but is held at 0.37 W/(m K).", "By the fitted force constants, the lowest optical mode at Γ is 55 cm⁻¹, moving the atoms mostly perpendicular to c, with 85% of its kinetic energy on La (45% on La1 and 40% on La2) and 11% on F; and the lowest mode of the waves that double the cell, at q = (0, 0, 3/2), is 28 cm⁻¹, moving the atoms mostly perpendicular to c, with 71% of its kinetic energy on La (61% on La1 and 10% on La2) and 21% on Se. Under 40 cm⁻¹ the fit can be off by tens of cm⁻¹, and can hide a weak instability.", "At 600 K its phonons are strongly damped. Heat then also shifts their frequencies, which is left out, and can change the value by a third or more.", "A separate calculation of its harmonic spectrum, by frozen waves, found no imaginary mode at its own wavevectors.", "The remaining notes are on the crystal's structure and ground state.", "The crystal lies 16 meV per atom above another structure of this formula, one from OQMD in space group P6_3/m."]}, "run_times": {"this_property": ["Drawing of randomly displaced supercells: 1 s on 4 vCPUs (AMD EPYC).", "r²SCAN single point, 76 runs: from 11 s (36 atoms, 4 k-points) to 38 s (60 atoms, 3 k-points) on 4 vCPUs (AMD EPYC), summing to 32 min.", "r²SCAN single point, 18 runs: from 10 s (60 atoms, 4 k-points) to 26 s (60 atoms, 10 k-points) on 16 vCPUs (AMD EPYC), summing to 4.3 min.", "r²SCAN DFPT permittivity and Born charges with their ground state (12 atoms, 49 k-points, further k-points of its own for the field's response): 17 s on 16 vCPUs (AMD EPYC).", "phono3py and FourPhonon, phonon Boltzmann transport with three-phonon scattering and randomly sampled four-phonon processes, after a fit of force constants to given forces (12 atoms, 675 three-phonon q-points): 2.7 min on 16 vCPUs (AMD EPYC).", "Together these used 4.0 vCPU-hours."]}}